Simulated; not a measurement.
{"formula": "Sb2TeBr", "space_group": "R-3m", "property": "band gap", "method": {"name": "HSE06, without phonons or spin–orbit coupling, but for the values that name the coupling", "program": "dft", "known_error": "In our tests on 27 semiconductors to which it gave under 1 eV, HSE06 missed the measured gap by 0.2 eV on average."}, "notes": ["The change that spin–orbit coupling makes to the gap is from HSE06 made self-consistent with it.", "In our tests on 16 gaps under 4 eV, HSE06 with the coupling was 0.2 eV narrower than measured on average, and it can be 1 eV narrower in an ionic crystal.", "Coordinates of k are in the reciprocal axes of the conventional cell."], "caution": "Some of these results are doubtful; see the notes after them.", "structure": {"cell": {"a": 4.182, "c": 53.519}, "sites": [["Sb", "6c", 0, 0, 0.0621], ["Sb", "6c", 0, 0, 0.1814], ["Te", "6c", 0, 0, 0.3033], ["Br", "6c", 0, 0, 0.4294]], "relaxed_in": "r²SCAN+rVV10", "starting_structure": "a calculated one, made by putting other elements into a structure from the Materials Project or the Crystallography Open Database and relaxing it with the learned potential PET-OMat"}, "values": {"band_gap_eV": 0.28, "gap_type": "direct", "valence_top_at": "zone-boundary point k = (0, 0, 1.5)", "conduction_bottom_at": "zone-boundary point k = (0, 0, 1.5)", "least_direct_gap_eV": 0.28, "band_gap_with_spin_orbit_eV": 0.0}, "ground_state": {"method": "r²SCAN+rVV10", "program": "dft", "energy_above_hull_meV_per_atom": 29, "band_gap_eV": 0.14, "band_gap_with_spin_orbit_eV": 0.0, "magnetic_order": "none"}, "notes_on_the_results": {"notes": ["With the coupling, any gap is under 0.05 eV.", "The remaining notes are on the crystal's structure and ground state.", "Spin–orbit coupling takes the ground state's density of states at the Fermi level from 0.00 to 0.03 per eV per atom."]}, "run_times": {"this_property": ["HSE06 single point with band energies, 3 runs (8 atoms, 64 k-points): from 17 s to 27 s (both of those: bands at 3 k-points) on 16 vCPUs, summing to 63 s.", "HSE06+SOC single point with band energies (8 atoms, 64 k-points, bands at 1 k-point): 2.8 min on 32 vCPUs (Intel Xeon).", "Together these used 1.8 vCPU-hours."]}}